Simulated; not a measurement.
{"formula": "CaAu4Al3", "space_group": "P4/mmm", "property": "Mössbauer parameters", "of": {"nucleus": "197Au"}, "method": {"name": "r²SCAN", "program": "dft", "known_error": "Those of linear gold(I) were 11 to 38% too small, and those of square-planar gold(III) up to 1.9 mm/s off, most of all where the measured one is near zero."}, "notes": ["Spin–orbit coupling is left out, which can move the gradients at and beside Au. In our tests it moved some heavy elements' by next to nothing, and Bi's in Bi₂Se₃ by over half.", "The line was fitted to shifts from −1.47 to +2.45 mm/s, so one outside that range may be further off."], "structure": {"cell": {"a": 4.396, "c": 8.127}, "sites": [["Ca", "1a", 0, 0, 0], ["Au", "4i", 0, 0.5, 0.3189], ["Al", "1b", 0, 0, 0.5], ["Al", "2h", 0.5, 0.5, 0.1599]], "relaxed_in": "r²SCAN", "starting_structure": "a calculated one from the Alexandria database"}, "values": {"sites": {"Au": {"isomer_shift_mm_per_s": null, "quadrupole_splitting_mm_per_s": -0.71, "Vzz_1e21_V_per_m2": -6.68, "asymmetry": 0.14, "Vzz_axis": "along c"}}}, "ground_state": {"method": "r²SCAN", "program": "dft", "energy_above_hull_meV_per_atom": 111, "magnetic_order": "none"}, "notes_on_the_results": {"notes": ["The parameters are for atoms at rest. Velocities are for the γ ray of 77.3 keV. The splitting has the sign of eQVzz, for the ground level's tabulated quadrupole moment Q of +547 mb (Stone, IAEA, INDC(NDS)-0833, 2021).", "At Au the isomer shift comes out as +4.10 mm/s.", "At Au, a coarser mesh of k-points changes the quadrupole splitting by 0.05 mm/s.", "By Löwdin's projections in the DFT code, Au's d orbitals hold 9.63 electrons, and dxy + dx²−y² − (dxz + dyz)/2 − dz² is +0.01, with z along the axis of Vzz. These counts move charge from anions to cations, so they compare only between sites with like neighbours, and to about 0.03 electron. A positive imbalance makes Vzz more positive, but uneven p orbitals, which aren't counted, often outweigh it.", "The isomer shift is against a source in Pt, from the density at the nucleus by a straight line that is fitted to the measured shifts of 12 sites. It misses those by nearly a fifth of their range, so the shift isn't given as a value."]}, "run_times": {"this_property": ["r²SCAN single point with electric field gradients (8 atoms, 2,366 k-points): 73 s on 4 vCPUs (Intel Xeon).", "r²SCAN single point with electric field gradients on a coarser k-mesh as a check (8 atoms, 1,210 k-points): 30 s on 4 vCPUs (Intel Xeon).", "r²SCAN single point (8 atoms, 576 k-points): 43 s on 4 vCPUs (Intel Xeon).", "Together these used 9.7 vCPU-minutes."]}}